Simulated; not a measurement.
{"formula": "NbSb3(PO4)6", "space_group": "R3", "property": "relaxed structure and formation energy", "method": {"name": "r²SCAN", "program": "dft", "known_error": "On oxides and halides in our tests, it missed measured formation enthalpies by 0.07 eV per atom and volumes by 1% on average. Its competing phases and elements may have used any of our builds. Put on one zero, their energies agreed within 0.13 meV per atom in nine of ten, but about one magnetic run in fifty ended in another state."}, "notes": ["The values with spin–orbit coupling rest on a further run, with no atom moved. All the others leave it out.", "The hull is built from a list of measured and predicted phases of these elements, in the same method. Most of those were relaxed by a learned potential and then loosely by DFT, which in a few left the potential's cell as it was.", "In our tests the cohesive energies of 22 transition metals missed by 0.4 eV per atom on average, and a compound carries its elements' errors in proportion.", "A label such as Sb1 counts that element's sites, in the structure's order.", "The formation energy is relative to bcc Nb, rhombohedral Sb, black P (measured enthalpies usually start from red P or else from white P, which lies higher) and O₂ molecules.", "Our list of phases has no other structure of this formula, so none was compared.", "The relaxed crystal is itself among the listed phases, one from the Materials Project.", "The gap in r²SCAN is typically 20 to 30% too narrow, by our tests."], "caution": "Some of these results are doubtful; see the notes after them.", "structure": {"cell": {"a": 8.567, "c": 22.251}, "sites": [["Nb", "3a", 0, 0, -0.0034], ["Sb", "3a", 0, 0, 0.2117], ["Sb", "3a", 0, 0, 0.4958], ["Sb", "3a", 0, 0, 0.7151], ["P", "9b", -0.0296, 0.2532, 0.1082], ["P", "9b", 0.0528, 0.6769, 0.2747], ["O", "9b", -0.0568, 0.145, 0.0501], ["O", "9b", 0.0824, 0.8686, 0.2633], ["O", "9b", 0.0029, 0.1783, 0.7707], ["O", "9b", 0.0657, 0.8452, 0.5583], ["O", "9b", 0.2131, 0.4462, 0.8292], ["O", "9b", 0.1583, 0.7006, 0.3339], ["O", "9b", 0.1204, 0.6361, 0.6188], ["O", "9b", 0.1628, 0.3944, 0.1154]], "relaxed_in": "r²SCAN", "before_relaxation": {"source": "a calculated one from the Materials Project", "space_group": "R3", "cell": {"a": 8.84, "c": 22.534}, "sites": [["Nb", "3a", 0, 0, 0], ["Sb", "3a", 0, 0, 0.214], ["Sb", "3a", 0, 0, 0.5005], ["Sb", "3a", 0, 0, 0.7151], ["P", "9b", 0.0006, 0.2885, 0.1079], ["P", "9b", 0.0458, 0.6686, 0.2748], ["O", "9b", 0.0212, 0.1943, 0.0533], ["O", "9b", 0.0249, 0.8321, 0.2699], ["O", "9b", 0.0258, 0.195, 0.77], ["O", "9b", 0.0333, 0.8206, 0.552], ["O", "9b", 0.1527, 0.4568, 0.832], ["O", "9b", 0.156, 0.6984, 0.3313], ["O", "9b", 0.1632, 0.6922, 0.6172], ["O", "9b", 0.1675, 0.469, 0.1109]]}}, "values": {"formation_energy_eV_per_atom": -2.161, "energy_above_hull_meV_per_atom": 2, "cohesive_energy_eV_per_atom": 5.18, "band_gap_eV": 1.8, "gap_is_direct": false, "least_direct_gap_eV": 1.87, "density_g_per_cm3": 3.62, "volume_Å3_per_atom": 13.86, "magnetic_order": "none", "formation_energy_with_spin_orbit_eV_per_atom": -2.157, "band_gap_with_spin_orbit_eV": 1.8, "least_direct_gap_with_spin_orbit_eV": 1.87, "dimensions_of_bonding": 3, "is_polar": true, "nearest_neighbours_Å": {"P–O": 1.49, "Nb–O": 1.95, "Sb–O": 1.96}, "neighbours": {"Nb": "6 O (3 at 1.95 and 3 at 1.97 Å) [NbO₆ octahedron, angles 83 to 97°]", "Sb1 and Sb3": "6 O at 1.96 to 1.97 Å [SbO₆ octahedron, angles 84 to 95°]", "Sb2": "6 O (3 at 2.18 and 3 at 2.29 Å) [SbO₆ octahedron, angles 84 to 101°]", "P1 and P2": "4 O at 1.49 to 1.56 Å", "O1 and O7": "1 P at 1.54 to 1.55 Å and 1 Nb at 1.95 to 1.97 Å (P–O–Nb 146 to 152°)", "O2, O3, O4, O5 and O6": "1 P at 1.50 to 1.56 Å and 1 Sb at 1.96 to 2.18 Å (P–O–Sb 134 to 151°)", "O8": "1 P at 1.49 Å and 1 Sb at 2.29 Å (P–O–Sb 139°)"}, "lowest_mixture_of_other_formulas": [{"formula": "SbP2O7", "space_group": "Pna2_1", "share_of_atoms": 0.353, "formation_energy_eV_per_atom": -2.056, "structure_is_from": "the Materials Project"}, {"formula": "SbO(PO4)", "space_group": "C2/c", "share_of_atoms": 0.288, "formation_energy_eV_per_atom": -1.939, "structure_is_from": "the Materials Project"}, {"formula": "Nb5O2(PO4)7", "space_group": "C2/c", "share_of_atoms": 0.247, "formation_energy_eV_per_atom": -2.613}, {"formula": "Sb2P4O13", "space_group": "C2/c", "share_of_atoms": 0.112, "formation_energy_eV_per_atom": -2.09, "structure_is_by_analogy": true}], "energy_above_that_mixture_meV_per_atom": 2}, "notes_on_the_results": {"notes": ["DFT reaches this structure both by itself and after a learned potential has taken the relaxation's first steps. No distortion of lower symmetry was looked for, except any that an order of spins or orbitals brings, so the crystal may be unstable against one.", "The crystal's relaxation moved far from the starting structure.", "Through its 6 O, Nb shares corners with 6 P. Through its 6 O, each Sb shares corners with 6 P. Through its 4 O, each P shares corners with 1 Nb and 3 Sb.", "No moments survive from a start with parallel spins.", "The band gap is indirect, from the zone-boundary point k = (0.5, 0, 0.5) to Γ. The least direct gap lies at Γ. Here k is in the reciprocal axes of the conventional cell."]}, "run_times": {"relaxation_and_ground_state": ["The learned potential PET-MAD, first guess at the structure, which DFT may not use (34 atoms): 20 s on 4 vCPUs (AMD EPYC).", "r²SCAN single point, 3 runs (34 atoms): from 11 s to 13 s (both of those: 25 k-points, spin-polarised) on 16 vCPUs (AMD EPYC), summing to 36 s.", "r²SCAN single point (34 atoms, 16 k-points): 21 s on 4 vCPUs (AMD EPYC).", "r²SCAN relaxation, 3 runs (34 atoms): from 10 s (25 k-points, 9 steps) to 45 s (3×3×3 k-mesh, spin-polarised, 14 steps) on 16 vCPUs (AMD EPYC), summing to 95 s.", "r²SCAN single point with band energies, 2 runs (34 atoms, 25 k-points): 19 s (bands at 44 k-points) and 20 s (bands at 25 k-points) on 16 vCPUs (AMD EPYC).", "r²SCAN+SOC single point with band energies (34 atoms, 16 k-points, bands at 9 k-points): 42 s on 16 vCPUs (AMD EPYC).", "Together these used 59 vCPU-minutes."]}}